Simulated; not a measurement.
{"material": "amorphous Al₇₄Sr₁₅Zr₁₁ oxide", "nominal_atomic_percent": {"Al": 29.84, "O": 59.68, "Sr": 6.05, "Zr": 4.44}, "how_its_cells_were_made": "The learned potential PET-MAD-S 1.6 cooled 6 melts of about 100 atoms (starting temperature 3200 to 3700 K) at 71 to 80 K/ps, with its pressure corrected to DFT's, to 45% of their starting temperature, and then to 300 K in a few ps. VASP, in r²SCAN+rVV10 without spin, then relaxed each glass's atoms and volume at 0 K. Springs kept the hot anions from pairing. So fast a quench leaves more disorder than a real glass has, and the composition may really crystallise or unmix.", "cell": "Number 3 of 6. One cell's values scatter about the glass's.", "atoms_in_the_cell": {"Al": 30, "O": 59, "Sr": 6, "Zr": 4}, "structure": {"method": "A learned potential's quench, last relaxed in r²SCAN+rVV10 by our DFT code.", "cubic_cell_side_angstrom": 10.717, "positions_angstrom": {"Al": [[2.26, 2.73, 2.8], [6.93, 6.4, 4.32], [1.05, 6.98, 5.22], [7.66, 7.8, 7.89], [7.87, 3.79, 4.33], [9.36, 5.61, 6.57], [6.03, 8.7, 5.87], [3.13, 9.87, 6.27], [1.27, 4.41, 0.89], [2.23, 0.49, 1.04], [2.58, 6.11, 9.8], [9.13, 2.7, 7.0], [4.29, 3.12, 6.58], [7.95, 9.6, 3.79], [6.45, 4.75, 10.52], [1.55, 2.2, 5.89], [9.24, 7.53, 2.28], [10.13, 9.52, 0.61], [4.21, 4.15, 0.86], [9.12, 4.05, 1.62], [9.55, 0.53, 8.84], [3.0, 5.46, 7.06], [7.55, 1.38, 1.93], [3.72, 7.39, 4.39], [10.57, 1.93, 0.55], [4.62, 7.23, 1.21], [5.37, 3.31, 3.6], [0.06, 5.2, 3.52], [9.51, 9.37, 6.22], [5.56, 5.76, 7.81]], "O": [[0.45, 8.59, 10.14], [9.36, 10.12, 4.68], [3.38, 0.64, 10.4], [2.41, 9.01, 7.69], [6.77, 5.27, 8.92], [2.53, 3.61, 6.75], [5.62, 8.63, 1.14], [8.38, 1.44, 7.96], [1.08, 6.88, 3.51], [8.96, 10.44, 10.29], [6.39, 4.8, 3.75], [9.37, 3.96, 3.42], [5.48, 7.38, 4.69], [7.14, 8.11, 9.47], [7.83, 4.76, 0.75], [4.82, 2.52, 5.04], [4.73, 4.83, 6.6], [5.42, 3.31, 10.63], [8.71, 8.2, 0.77], [7.97, 2.81, 5.72], [8.03, 5.6, 5.43], [6.88, 2.44, 3.18], [1.53, 6.15, 8.24], [2.8, 4.44, 10.56], [0.4, 0.28, 1.13], [3.62, 7.1, 2.65], [5.21, 5.63, 0.79], [2.47, 9.48, 1.63], [9.8, 5.9, 2.12], [2.39, 0.68, 6.05], [1.31, 2.39, 4.21], [7.79, 9.01, 6.59], [10.12, 9.9, 7.79], [3.3, 7.43, 0.04], [4.87, 2.17, 7.92], [3.05, 9.0, 4.69], [1.15, 6.14, 0.3], [2.73, 6.51, 5.64], [9.27, 7.03, 7.71], [1.55, 2.49, 1.08], [3.94, 6.09, 8.54], [6.12, 7.29, 7.16], [6.42, 9.89, 4.56], [8.99, 2.22, 1.39], [1.43, 4.44, 2.64], [6.1, 10.52, 9.25], [8.0, 7.73, 3.55], [2.9, 1.06, 2.59], [10.71, 1.58, 9.56], [10.4, 3.93, 0.3], [7.96, 10.39, 2.24], [9.46, 4.31, 7.7], [0.07, 2.2, 6.75], [10.62, 8.67, 2.18], [3.99, 3.53, 2.48], [0.24, 8.29, 6.02], [4.83, 9.68, 6.69], [6.24, 0.85, 0.86], [0.01, 5.56, 5.37]], "Sr": [[0.99, 10.53, 3.78], [4.69, 10.26, 2.81], [9.31, 6.13, 10.08], [0.87, 3.49, 8.64], [4.52, 8.72, 8.97], [6.53, 0.94, 6.48]], "Zr": [[0.7, 8.28, 8.2], [5.09, 1.39, 9.83], [1.71, 7.69, 1.65], [7.15, 9.6, 0.16]]}}, "density": {"method": "The volume that VASP's r²SCAN+rVV10 gave after the learned potential's quench.", "known_error": "It was 4% from the measured density (root mean square) in 45 oxide glasses and dense films.", "g_per_cm3": 3.57}, "thermal_conductivity": {"method": "Calculated by the harmonic theory of Allen and Feldman, in r²SCAN+rVV10 without spin, by our plane-wave PAW DFT code. That relaxed the cell's atoms again at its volume, to 0.003 eV/Å, and found its force constants by perturbation theory, at 500 eV and Γ. They were interpolated to 4×4×4 wavevectors, with the long-ranged forces of the Born charges. A mode's diffusivity sums its couplings to the others by the heat flux, and we gave that sum's delta function a Gaussian's standard deviation of 1.4 meV, which is four spacings of the lower half of the modes. The modes have Bose–Einstein statistics, and the structure is frozen at every temperature. Anharmonicity, the long free paths of sound waves, any electrons' heat and a film's interfaces are left out.", "known_error": "It usually reads low, and it failed its check on films. For about 55 bulk oxide glasses at room temperature, it gave a median 0.8 of the measured value, and 0.65 to 1.1 for eight in ten. About a quarter of those were measured as diffusivities, which we multiplied by our own heat capacities. For 19 oxide and nitride films the median was 0.8 too, but that range was 0.5 to 1.6, and it predicted the changes between one laboratory's films no better than assuming none. In–Zn and In–Ga–Zn oxides read 0.45 to 0.75, and no oxide of Hf or Zr could be checked. Other temperatures are nearly unchecked, and the cold values can be much lower still, as Si₃N₄'s was at 100 K.", "at_300_k_w_per_m_k": 1.05, "along_x_y_and_z_at_300_k_w_per_m_k": [1.08, 1.01, 1.06], "by_temperature_w_per_m_k": {"100 K": 0.454, "150 K": 0.678, "200 K": 0.843, "250 K": 0.963, "300 K": 1.05, "400 K": 1.16, "500 K": 1.23, "600 K": 1.27}}, "dielectric_response": {"method": "Perturbation theory in r²SCAN+rVV10 by our DFT code, on a shifted 2×2×2 mesh, with the ions' part from the harmonic modes at Γ. One soft mode can dominate that part in a cell.", "known_error": "These weren't themselves checked against measurements. In 356 oxide cells both constants were a median 2% above those of a method in VASP, whose static constant erred by about 25% against measured oxides. That one was 1.6 to 1.8 times too high for five of nine films with much La or Zr, and only 0.4 to 0.6 of the four highest measured constants, those of Nb₂O₅, SrTa₂O₆, LaLuO₃ and a bismuth borate.", "electronic_dielectric_constant": 2.96, "static_dielectric_constant": 9.22, "mean_born_charges_e": {"Al": 2.71, "O": -1.93, "Sr": 2.45, "Zr": 4.4}}, "run_times": ["r²SCAN+rVV10 relaxation, perturbation theory with a field and Allen–Feldman sums in our DFT code (99 atoms): 405 s on 16 vCPUs (AMD EPYC)."]}